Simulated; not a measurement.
{"formula": "ZnGa2SiAs4", "space_group": "I-42m", "property": "point defect", "of": {"defect": "Li on Zn's site"}, "method": {"name": "DD-RSH-CAM supercell at one k-point, with the atoms held where r²SCAN left them after a search in PBEsol, and corrected for its size", "program": "VASP 6.6.1, with our DFT code for the band gap and the permittivities, and pydefect 0.10.1 for the correction", "known_error": "Four deep acceptors' levels were 0.4 to 1.2 eV deeper than measured."}, "notes": ["Charges from +1 to −1 were calculated, in a supercell of 48 atoms whose images lie 10.5 Å apart. There, at one mean-value k-point, away from Γ, VASP relaxed six defect structures with PBEsol, and then, with r²SCAN, the best at each charge that the defect held. A relaxation stops, often at its first step in the second functional, once it is predicted to gain under 4 meV more in the first or 8 meV in the second, and that gain is counted. One that runs out of steps may have up to 50 meV left. The size correction (after Kumagai and Oba) uses a static permittivity of 13.1.", "Only the nearest neighbours are listed, so longer bonds may be left out.", "A shallow level's depth isn't the hybrid's own, since the model takes its mass and permittivity from the study in r²SCAN.", "The remaining notes are on the crystal's structure and ground state.", "The gap in r²SCAN is typically 20 to 30% too narrow, by our tests."], "caution": "Some of these results are doubtful; see the notes after them.", "structure": {"cell": {"a": 5.637, "c": 11.126}, "sites": [["Zn", "2a", 0, 0, 0], ["Ga", "4d", 0, 0.5, 0.25], ["Si", "2b", 0, 0, 0.5], ["As", "8i", 0.2435, 0.2435, 0.3781]], "relaxed_in": "r²SCAN", "starting_structure": "a calculated one from the Alexandria database"}, "values": {"host_band_gap_eV": 1.79, "stable_charges": [0, -1], "transition_levels": [{"charges": "0/-1", "above_valence_band_eV": 0.02, "below_conduction_band_eV": 1.77, "kind": "shallow acceptor"}]}, "ground_state": {"method": "r²SCAN", "program": "our DFT code", "energy_above_hull_meV_per_atom": 1, "magnetic_order": "none"}, "notes_on_the_results": {"notes": ["VASP then ran DD-RSH-CAM on two of the defect's structures and on the perfect cell, with the atoms held. Those are the states that were stable in r²SCAN or might become so, and the hybrid hasn't tested any other charge. The valence-band top is the perfect cell's highest level, moved by r²SCAN's step from its k-point to the true top, and the gap of 1.8 eV is DD-RSH-CAM's by our DFT code. DD-RSH-CAM's share of exact exchange falls from 100% at short range to 9% at long range, which is the inverse of the crystal's electronic permittivity, and is half way between at 0.4 Å.", "As the Fermi level rises through the gap, the defect's charge goes from 0 to −1. (0/−1) is shallow: no deeper state of its hole was found, and a hydrogen-like model with a calculated band mass of 0.29 free-electron masses binds it by roughly 0.023 eV. No positive state was found to be stable in the gap.", "Counting from the valence-band top, the study from r²SCAN's energies, in HSE06's gap of 1.7 eV, has (0/−1) shallow, about 0.023 eV from the valence-band top by a hydrogen-like model.", "At a charge of −1, it has 4 As at 2.44 Å, where Zn had 4 As at 2.45 Å.", "In DD-RSH-CAM some of the charge is in a band at a charge of 0, so that state is left out.", "These further numbers aren't settled. A state at a charge of 0 isn't counted, since some of the charge is in a band. If it is counted, then by DD-RSH-CAM's own states, at 0 and −1, (0/−1) lies 0.13 eV above the valence-band top. The energy of so spread a hole depends on the cell. At its one k-point, the perfect crystal's highest filled level lies 0.23 eV below the valence-band top, and the hole gains up to 0.17 eV by exchange with itself."]}, "run_times": {"this_property": ["Our DFT code, r²SCAN DFPT permittivity and Born charges with their ground state (8 atoms, 147 k-points, 8×8×8 k-mesh for the density and further k-points of its own for the field's response): 34 s on 16 vCPUs (AMD EPYC).", "Our DFT code, RPA@r²SCAN dielectric matrix at one q-point with its ground state (8 atoms, 4 k-points, 737 empty bands, 150 eV screening cutoff): 16 s on 16 vCPUs (AMD EPYC).", "Our DFT code, DD-RSH-CAM single point (8 atoms, 5×5×5 k-mesh): 48 s on 16 vCPUs (AMD EPYC).", "Our DFT code, DD-RSH-CAM's screened stand-in single point with band energies (8 atoms, 5×5×5 k-mesh, bands at 3 k-points): 87 s on 16 vCPUs (AMD EPYC).", "Our DFT code, r²SCAN single point (8 atoms, 75 k-points): 11 s on 4 vCPUs (AMD EPYC).", "Our DFT code, HSE06 single point with band energies (8 atoms, 5×5×5 k-mesh, bands at 3 k-points): 82 s on 16 vCPUs (AMD EPYC).", "Our DFT code, r²SCAN single point with band energies (8 atoms, 5×5×5 k-mesh, bands at 4 k-points): 11 s on 4 vCPUs (AMD EPYC).", "Our DFT code, r²SCAN DFPT Γ-point phonons, permittivity and Born charges with their ground state (8 atoms, 147 k-points, 8×8×8 k-mesh for the density and further k-points of its own for the field's response): 42 s on 16 vCPUs (AMD EPYC).", "pydefect, finite-size charge corrections, 6 runs: 2 to 8 s each on 4 vCPUs, summing to 21 s.", "Its runs, timed or not, include those on the perfect crystal, and the semilocal search for the defect's structures."]}}